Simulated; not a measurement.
{"formula": "Mg6Ir5In", "space_group": "Cmmm", "property": "Bader charges", "method": {"name": "r²SCAN, with Bader's analysis of the density", "program": "our DFT code", "known_error": "In our tests on over 100 crystals, our DFT code's and VASP's mean charges of an element differed by 0.01 e in the median, and by about 0.3 e at most, in perchlorates, where our DFT code's match a calculation with all the electrons."}, "notes": ["A Bader charge is not an oxidation state: in a salt it's usually smaller, and in an alloy it also counts how the atoms share the space.", "Our own script averages the atoms' charges, and gives any maximum of the density on a bond between two like atoms of a non-metal or metalloid to those atoms.", "Electrons between the atoms, as in an electride, count as an atom's unless the density has a maximum there.", "The values leave out spin–orbit coupling."], "values": {"mean_charges_e": {"Mg": 1.61, "Ir": -1.88, "In": -0.27}, "mean_basin_volumes_Å3": {"Mg": 5.0, "Ir": 26.8, "In": 21.8}}, "structure": {"cell": {"a": 4.415, "b": 13.28, "c": 6.337}, "sites": [["Mg", "4k", 0, 0, 0.2285], ["Mg", "8n", 0, 0.3249, 0.2396], ["Ir", "2b", 0.5, 0, 0], ["Ir", "4i", 0, 0.1635, 0], ["Ir", "4j", 0, 0.1599, 0.5], ["In", "2c", 0.5, 0, 0.5]], "relaxed_in": "r²SCAN", "starting_structure": "a calculated one from the Alexandria database"}, "ground_state": {"method": "r²SCAN", "program": "our DFT code", "energy_above_hull_meV_per_atom": 62, "magnetic_order": "none"}, "notes_on_the_results": {"notes": ["The remaining notes are on the crystal's structure and ground state.", "The crystal's relaxation began in space group P2/m with 12 atoms in the primitive cell, and ended within 0.03 Å of the higher symmetry of space group Cmmm."]}, "run_times": {"this_property": ["Our DFT code, r²SCAN single point with Bader charges (12 atoms, 480 k-points): 15 s on 16 vCPUs (AMD EPYC)."]}}